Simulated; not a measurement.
{"title": "Selective deposition: MoCl₅ [molybdenum pentachloride] on a layer of the inhibitor IMe [1,3-dimethylimidazol-2-ylidene] on bare W(110)", "layer": {"each_molecule_binds_by": "IMe → C₅H₇N₂* + ½ H₂", "molecules_in_the_full_cell": 5, "molecules_per_nm2": 3.4, "note": "The layer is taken as given here, whether or not it would form and last at a process's temperature."}, "notation": "A star marks what is bound to the surface, and an inhibitor's group is written as its formula in square brackets.", "series": [{"series": "Selective deposition: MoCl₅ [molybdenum pentachloride] on a layer of IMe [1,3-dimethylimidazol-2-ylidene] on each surface", "what_changes": "the surface"}, {"series": "Selective deposition: each precursor on a layer of IMe [1,3-dimethylimidazol-2-ylidene] on bare W(110)", "what_changes": "the precursor"}, {"series": "Selective deposition: MoCl₅ [molybdenum pentachloride] on a layer of each inhibitor on bare W(110)", "what_changes": "the inhibitor"}], "method": {"slab": "The slab was cut from the bulk crystal, with 4 atomic layers. The lowest 2 are held at the bulk's places. Its pattern was then repeated in a wider cell. Learned potentials proposed the layer's packing. For this record DFT relaxed all but the 42 held atoms of the slab's 154 (W₈₄C₂₅H₃₅N₁₀), in a periodic cell of 12.94 by 12.94 Å at 118° (1.48 nm²) that is 27.5 Å high. Those atoms and that height are the full layer's.", "dft": "Plane-wave PAW DFT, with a cutoff of 510 eV (around which the plane waves fade out), a 2×2 mesh of k-points shifted from Γ by 0.5 and 0.5 of a step, Gaussian smearing of 0.2 eV and a dipole correction. Each gas is one molecule in a box, at the same cutoff. Structures were converged on r²SCAN+rVV10's own forces, to 0.05 eV/Å, or at worst 0.1, unless a doubt says otherwise, by our optimiser, in which a learned potential only chooses the next point. Each energy is then a single point with a search for lower electronic states, magnetic ones included. The values in optB88-vdW and rev-vdW-DF2 are such single points on r²SCAN+rVV10's structures, and not those methods' own minima or saddles.", "search": "The structures were proposed by the potential PET-MAD (PET-MAD-S 1.6, learned from r²SCAN without spin), with D3(BJ) added. For binding, the whole precursor was dropped on the layer from up to 32 starts, and the lowest were briefly annealed with the layer. A reaction's own start counts as bound too, unless the potential's way in to it has a hump that would hinder it. A lower start behind such a hump is noted, or listed as a reaction if it binds by over 1.8 eV. Each search's energies count from the lowest, in DFT, of a few forms of the layer alone, among them any lower one that it had itself made. These reactions were searched, unless a note says otherwise: the sort that is fastest on the clean face and up to two others, at the roomiest places that the layer leaves, and the likeliest of a few sorts of attack on the inhibitor. For each, the precursor was lowered into the layer from up to 32 starts, held with its bonds half made, and annealed. The lowest structures were climbed to saddles, or scanned along those bonds. Where the top was low, the precursor was also drawn back out by stages, to look for a higher point on its way in. DFT then converged the best path's top and its products, but didn't follow the path between them. A saddle has a negative curvature in DFT along the reacting bonds, and may have soft unstable motions besides. Where none was reached, the top is a structure that springs held, without the springs' energy, which can lie above or below the true saddle. Where the way in has a top too, the values are for the one whose free energy at 500 K is estimated to be higher, and each rate takes whichever is higher by its own method and temperature. A second learned potential also annealed some of the best structures, and its structure is used where DFT found that clearly lower. A lower pose or path, or another reaction altogether, may exist.", "warnings": "The optimiser's points go through the program's interface for dynamics, which can warn of a trajectory's energy whenever the search jumps to an unrelated structure. A real change of electronic state at a given structure shows against its single point, and is then listed as a doubt.", "states": "All of these are r²SCAN+rVV10's, unless a key names another method. An atom's number is its place in the cell, and a bonded neighbour is any atom within about 1.3 times the sum of the covalent radii, which at a saddle can be a mere contact. Energies count from the surface before the step, with any arriving gas far away. Atoms' moments are Hirshfeld's. The dipole is the whole cell's, and is positive where its positive end is on top. The room above a site is the mean distance to the inhibitors' nearest heavy atom from points 1.5, 3 and 4.5 Å above it, each counted up to 6 Å. Positions are those of the precursor and the atoms that hold it, with the vacuum along +z.", "rates": "Rates are by transition-state theory, from each named method's energies on r²SCAN+rVV10's structures, with a value for each temperature. The spread is the range of the methods' logarithms. rev-vdW-DF2 and optB88-vdW are close kin, so their agreement shows little. Gases are ideal, with their translation, rigid rotation, symmetry number and spin. Vibrations from the clean face are r²SCAN+rVV10's harmonic ones for the same sort of state without the inhibitor, so they leave out any entropy that crowding takes. Estimated vibrations come from a rule of ours, which turns a gas's rigid motions into soft vibrations and is fitted to calculated ones, so their prefactors are only typical ones. On 919 calculated states, most of them outside that fit, it misses the free energy's thermal part by 12% on average (about 13-fold in a rate at 280 °C), and by far more with bulky ligands, so it's shifted to match a like calculated state where there is one. Every site is taken to cover 0.2 nm², to match the calculated one, to ignore its neighbours and to trap each molecule that strikes it while it's empty. Desorption follows from that by detailed balance. “At once” marks a constant over kT/h, about 10¹³ s⁻¹, where this theory fails and no spread is given. A reaction's rate is how fast an unreacted site is converted for good, if that were its only reaction. A product can fall back until its by-product leaves, or until a further step uses it up, which is assumed to take a second. Only the time that a site spends unreacted is counted, so a rate can exceed that step's. The rate includes the wait for a molecule, so it can't exceed the collisions, and methods that all reach that limit may still differ on the barrier. Tunnelling, other conformers and a weakly bound molecule's free gliding are left out, so the spread isn't the whole error. These are single steps on an ideal face, and not rates of growth."}, "known_errors": ["This method's transition states missed our check against measurements: r²SCAN+rVV10 put 18 of 19, mostly of small molecules on silicon and metals, lower against the gas than experiments do, and was off by 0.38 eV on average (76% of their mean size, or 3.7 decades in a rate at 250 °C), and rev-vdW-DF2 by 0.30 eV (59%). A second check judged r²SCAN+rVV10's mean errors by pass marks that we fixed beforehand. Its measurements are mostly of small molecules, and its desorptions mostly of weakly bound ones, near 200 K. The 55 free-energy barriers to desorption from metals were 22% off, mostly too high, which passes, but is no better than guessing one value for all (rev-vdW-DF2 was 30% off, mostly too low, and misses). Without Au and Ag r²SCAN+rVV10's error is 32%, which would miss. The 31 on bare oxides and graphite were 18% off, which passes (rev-vdW-DF2 was 29% off, and misses). The 20 prefactors of desorption were 1.5 decades off, mostly too high, which only just passes, but is no better than guessing one value for all. The 16 free-energy barriers to a first reaction on metals were 26% off, mostly too low, which misses (rev-vdW-DF2 was 26% off, mostly too low, and misses). The 14 free-energy barriers to a layer's decomposition on metals were 51% off, mostly too high, which misses, and is no better than guessing one value for all (rev-vdW-DF2 was 50% off, and misses). The worst was four times too high, in a perfect layer that left its fragments no free site, and 3 more layers gave no value. The 10 chances that a precursor reacts at a collision were 4.2 decades off, too high in 8, which misses, and is no better than guessing one value for all (rev-vdW-DF2 was 4.0 decades off, too high in 8, and misses). About half of those references are our estimates from the dose that saturates a face, whereas the calculation is for its best site. The 12 chances that H₂ or CH₄ reacts at a collision with a metal were 1.6 decades off, too high in 12, which passes (rev-vdW-DF2 was 1.0 decades off, too high in 10, and passes). The 43 full layers' densities were 27% off, which misses. On metals the outcome was right for 42 of 43 molecules that react on heating, and 18 of 27 that leave whole, which misses. Another 5 of its slowest cases hadn't ended. No rate was checked for a precursor of Mo, Ru or Hf, on a native oxide, or for any precursor on a layer.", "The layer is one packing in a small periodic cell, on an ideal slab, and a missing molecule repeats in every cell. A real layer has a range of gaps, and boundaries and dirt, and can spread aside to make room. A co-reactant can also change it, as by hydrolysing a silane's remaining ligands. So these numbers don't say whether a real film grows. No barrier in a layer has been checked against a measurement.", "Forty cases on layers were searched again, from another seed and with twice the effort. In r²SCAN+rVV10, 76 bound states moved by 0.06 eV on average (5% of the binding), and three were lower by 0.2 to 0.9 eV. 126 reactions' tops moved by 0.15 eV (13% of their mean distance from the gas's level): 12 were lower by 0.2 to 1.3 eV, and 14 higher by 0.2 to 1.0. So the fastest rate at 250 °C moved over a hundredfold on 17 of 75 faces. Both searches share their potentials and their rules for sites, and can miss the same path.", "Outside the rates, energies are electronic ones, extrapolated to no smearing, with no zero-point, thermal or entropy terms and no spin–orbit coupling. They hold for this slab and coverage, and the slab's size wasn't varied for this case.", "These are calculated steps on ideal slabs, and no forecast of whether or where a film grows, even where the methods agree. A rule that we built on such steps called 22 of 50 published cases of selective deposition rightly (44%), where always saying “no selectivity” gets 25."], "on_the_full_layer": {"the_layer_alone": {"room_above_the_roomiest_site_Å": 2.9, "work_function_eV": 1.91, "dipole_e_Å": 2.57}, "binding": {"value": {"quantity": "adsorption energy of the whole precursor, which is negative where it binds", "eV": {"r²SCAN+rVV10": -3.44, "optB88-vdW": -2.77, "rev-vdW-DF2": -2.54}, "agreement": "The slab's 3 methods with dispersion agree on the sign, and span 0.90 eV, or 26% of r²SCAN+rVV10's value."}, "held_by": "bonding of its Cl to the face's W", "shortest_distances_Å": {"its Cl to the face's W": 2.58}, "height_of_its_Mo_above_the_undisturbed_layer's_highest_heavy_atom_Å": 0.8, "bader_charge_of_the_bound_molecule_e": -1.59}, "reactions": [{"sort": "scission of its Mo–Cl bond", "equation": "MoCl₅ → MoCl₄* + Cl*", "outcome": "DFT converged a saddle.", "doubts": ["Some of these results are doubtful; see the notes after them."], "values": [{"quantity": "energy of the saddle, from the layer and the gas apart", "eV": {"r²SCAN+rVV10": -3.21, "optB88-vdW": -2.69, "rev-vdW-DF2": -2.74}, "agreement": "The slab's 3 methods with dispersion agree on the sign, and span 0.52 eV, or 16% of r²SCAN+rVV10's value."}, {"quantity": "barrier, from the bound precursor to the saddle", "eV": {"r²SCAN+rVV10": 0.22, "optB88-vdW": 0.09, "rev-vdW-DF2": -0.19}, "agreement": "The slab's 3 methods with dispersion disagree on the sign, and span 0.41 eV, or 186% of r²SCAN+rVV10's value."}, {"quantity": "that top less the same reaction's on the clean face, each from its own reactants apart, in its own cell and at its own best site, which needn't be the same one", "eV": {"r²SCAN+rVV10": 3.55, "optB88-vdW": 3.31, "rev-vdW-DF2": 3.4}, "agreement": "The slab's 3 methods with dispersion agree on the sign, and span 0.24 eV, or 7% of r²SCAN+rVV10's value."}, {"quantity": "reaction energy with all the products on the surface, from the layer and the gas apart", "eV": {"r²SCAN+rVV10": -3.58, "optB88-vdW": -2.98, "rev-vdW-DF2": -3.09}, "agreement": "The slab's 3 methods with dispersion agree on the sign, and span 0.60 eV, or 17% of r²SCAN+rVV10's value."}], "states": [{"state": "the reaction's top", "energy_eV": -3.21, "lengths_Å": {"Mo155–Cl158": 2.91, "Mo155–W66": 2.73, "Cl158–W65": 3.32}, "height_of_its_Mo_above_the_undisturbed_layer's_highest_heavy_atom_Å": -2.4, "bonded_neighbours_Å": {"W65": "Cl160 2.59, Mo155 2.62, 10 W at 2.67 to 3.24", "W66": "Cl159 2.53, 10 W at 2.67 to 3.24, Mo155 2.73", "Mo155": "Cl159 2.44, Cl160 2.46, Cl157 2.50, Cl156 2.50, Cl158 2.91, W65 2.62, W66 2.73, W82 2.81, W71 3.28", "Cl158": "W64 2.45, W81 2.46, W82 2.46, Mo155 2.91"}, "bader_charges_e": {"W65": 0.18, "W66": 0.15, "Mo155": 0.96, "Cl158": -0.67}, "work_function_eV": 2.77, "dipole_e_Å": 1.86}, {"state": "the products on the surface", "energy_eV": -3.58, "lengths_Å": {"Mo155–Cl158": 3.46, "Mo155–W66": 2.64, "Cl158–W65": 3.44}, "height_of_its_Mo_above_the_undisturbed_layer's_highest_heavy_atom_Å": -2.5, "bonded_neighbours_Å": {"W65": "Mo155 2.57, Cl160 2.58, 10 W at 2.69 to 3.20", "W66": "Cl159 2.52, Mo155 2.64, 10 W at 2.67 to 3.20", "Mo155": "Cl159 2.39, Cl157 2.52, Cl160 2.53, Cl156 2.56, W65 2.57, W66 2.64, W71 2.90, W82 3.01", "Cl158": "W81 2.39, W82 2.43, W64 2.46"}, "bader_charges_e": {"W65": 0.18, "W66": 0.12, "Mo155": 0.89, "Cl158": -0.64}, "work_function_eV": 2.82, "dipole_e_Å": 1.82}], "positions_Å": {"the reaction's top": "W64 2.37 3.82 12.61; W65 2.25 6.54 12.68; W66 -0.52 8.23 12.69; W78 -3.06 7.06 12.61; W81 -0.26 2.68 12.70; W82 -0.33 5.54 12.67; Mo155 0.76 7.03 14.79; Cl156 0.50 5.77 16.93; Cl157 0.72 8.87 16.48; Cl158 0.73 4.15 14.40; Cl159 -1.67 7.32 14.76; Cl160 3.19 6.82 15.08"}, "notes_on_the_results": {"doubts": ["Its saddle wasn't followed down to the reactants and the products.", "The search moved inhibitors by up to 3.1 Å across the face, and the energies include that. No barrier to those moves was calculated, so the layer may block more than this shows."]}}], "not_searched": ["No further reaction was searched, since in the learned potential the precursor reacts freely with the face itself."], "note_on_the_rates": "The bound precursor hardly leaves at these temperatures, so its metal is taken up however slowly it then reacts.", "rates": {"celsius": [250, 400, 550], "gas_pressure_Pa": 10, "log10_collisions_with_a_site_per_second": [4.1, 4.1, 4.0], "the_whole_molecule": {"vibrations": "estimated", "entropy_of_adsorption_J_per_mol_K_at_400_C_and_1_bar": -207, "desorption": {"log10_prefactor_per_second_at_400_C": 18.7, "arrhenius_activation_energy_eV_at_400_C": {"r²SCAN+rVV10": 3.36, "rev-vdW-DF2": 2.46, "optB88-vdW": 2.69}, "log10_rate_constant_per_second": {"r²SCAN+rVV10": [-13.7, -6.5, -1.9], "rev-vdW-DF2": [-5.1, 0.2, 3.6], "optB88-vdW": [-7.3, -1.5, 2.2], "spread": [8.6, 6.7, 5.5]}}, "log10_share_of_sites_taken_if_it_did_not_react": {"r²SCAN+rVV10": [0.0, 0.0, 0.0], "rev-vdW-DF2": [0.0, 0.0, -0.1], "optB88-vdW": [0.0, 0.0, 0.0], "spread": [0.0, 0.0, 0.1]}}, "reactions": [{"equation": "MoCl₅ → MoCl₄* + Cl*", "note": "By r²SCAN+rVV10 at 250 °C its product mostly falls back, so its rate rests on the assumed further step, and would be higher if that is quicker.", "vibrations": "from the clean face and estimated", "over_its_transition_state_from_the_bound_molecule": {"log10_prefactor_per_second_at_400_C": 13.2, "arrhenius_activation_energy_eV_at_400_C": {"r²SCAN+rVV10": 0.28, "optB88-vdW": 0.14}, "log10_rate_constant_per_second": {"r²SCAN+rVV10": [10.5, 11.1, 11.5], "rev-vdW-DF2": ["at once", "at once", "at once"], "optB88-vdW": [11.8, 12.1, 12.3]}}, "log10_reverse_rate_constant_per_second": {"r²SCAN+rVV10": [8.7, 9.5, 10.0], "rev-vdW-DF2": [8.8, 9.6, 10.1], "optB88-vdW": [9.4, 10.0, 10.4], "spread": [0.7, 0.5, 0.4]}, "log10_rate_of_first_reaching_its_product_per_site_per_second": {"r²SCAN+rVV10": [4.1, 4.1, 4.0], "rev-vdW-DF2": [4.1, 4.1, 4.0], "optB88-vdW": [4.1, 4.1, 4.0], "spread": [0.0, 0.0, 0.0]}, "log10_rate_per_site_per_second": {"r²SCAN+rVV10": [1.8, 1.6, 1.5], "rev-vdW-DF2": [4.1, 4.0, 3.6], "optB88-vdW": [2.4, 2.1, 1.9], "spread": [2.3, 2.4, 2.1]}}]}}, "on_the_layer_with_one_molecule_missing": {"the_layer_alone": {"room_above_the_roomiest_site_Å": 3.6, "work_function_eV": 2.11, "dipole_e_Å": 2.4}, "binding": {"value": {"quantity": "adsorption energy of the whole precursor, which is negative where it binds", "eV": {"r²SCAN+rVV10": -4.65, "optB88-vdW": -3.99, "rev-vdW-DF2": -3.75}, "agreement": "The slab's 3 methods with dispersion agree on the sign, and span 0.90 eV, or 19% of r²SCAN+rVV10's value."}, "held_by": "bonding of its Cl to the face's W", "shortest_distances_Å": {"its Cl to the face's W": 2.51}, "height_of_its_Mo_above_the_undisturbed_layer's_highest_heavy_atom_Å": -0.3, "bader_charge_of_the_bound_molecule_e": -1.62}, "reactions": [{"sort": "scission of its Mo–Cl bond", "equation": "MoCl₅ → MoCl₄* + Cl*", "outcome": "DFT converged a saddle. On the way in between the inhibitors, the potential found no hump that lay above both its own top of the reaction and a level 1.1 eV under the gas. That top lies below the bound precursor, so no barrier from there was found.", "doubts": ["Some of these results are doubtful; see the notes after them."], "values": [{"quantity": "energy of the saddle, from the layer and the gas apart", "eV": {"r²SCAN+rVV10": -5.42, "optB88-vdW": -4.96, "rev-vdW-DF2": -4.95}, "agreement": "The slab's 3 methods with dispersion agree on the sign, and span 0.47 eV, or 9% of r²SCAN+rVV10's value."}, {"quantity": "that top less the same reaction's on the clean face, each from its own reactants apart, in its own cell and at its own best site, which needn't be the same one", "eV": {"r²SCAN+rVV10": 1.34, "optB88-vdW": 1.04, "rev-vdW-DF2": 1.19}, "agreement": "The slab's 3 methods with dispersion agree on the sign, and span 0.30 eV, or 22% of r²SCAN+rVV10's value."}, {"quantity": "reaction energy with all the products on the surface, from the layer and the gas apart", "eV": {"r²SCAN+rVV10": -5.53, "optB88-vdW": -5.07, "rev-vdW-DF2": -5.07}, "agreement": "The slab's 3 methods with dispersion agree on the sign, and span 0.46 eV, or 8% of r²SCAN+rVV10's value."}], "states": [{"state": "the reaction's top", "energy_eV": -5.42, "lengths_Å": {"Mo141–Cl143": 2.89, "Mo141–W71": 2.91, "Cl143–W65": 2.75}, "height_of_its_Mo_above_the_undisturbed_layer's_highest_heavy_atom_Å": -2.4, "bonded_neighbours_Å": {"W65": "10 W at 2.69 to 3.16, Cl143 2.75", "W71": "Cl143 2.47, 10 W at 2.65 to 3.19, Mo141 2.91", "Mo141": "Cl146 2.44, Cl144 2.45, Cl142 2.45, Cl145 2.47, Cl143 2.89, W75 2.58, W72 2.72, W71 2.91, W76 3.13", "Cl143": "W71 2.47, W65 2.75, Mo141 2.89"}, "bader_charges_e": {"W65": 0.1, "W71": 0.26, "Mo141": 0.95, "Cl143": -0.65}, "work_function_eV": 3.01, "dipole_e_Å": 1.67}, {"state": "the products on the surface", "energy_eV": -5.53, "lengths_Å": {"Mo141–Cl143": 3.66, "Mo141–W71": 3.01, "Cl143–W65": 2.48}, "height_of_its_Mo_above_the_undisturbed_layer's_highest_heavy_atom_Å": -2.4, "bonded_neighbours_Å": {"W65": "Cl143 2.48, 10 W at 2.67 to 3.16", "W71": "Cl143 2.54, 10 W at 2.66 to 3.22, Mo141 3.01", "Mo141": "Cl142 2.44, Cl146 2.45, Cl145 2.47, Cl144 2.52, W75 2.56, W72 2.62, W76 2.88, W71 3.01", "Cl143": "W65 2.48, W71 2.54"}, "bader_charges_e": {"W65": 0.19, "W71": 0.26, "Mo141": 0.86, "Cl143": -0.65}, "moments_muB": {"cell": 0.39, "W65": 0.0, "W71": 0.03, "Mo141": 0.29, "Cl143": 0.01}, "work_function_eV": 2.95, "dipole_e_Å": 1.72}], "positions_Å": {"the reaction's top": "W65 2.12 6.57 12.67; W67 -0.79 10.87 12.75; W71 1.99 9.29 12.61; W72 1.70 11.97 12.64; W75 4.50 10.31 12.63; W76 4.15 13.11 12.70; W80 6.98 11.51 12.66; Mo141 3.12 10.96 14.72; Cl142 3.25 10.56 17.13; Cl143 2.11 8.24 14.85; Cl144 3.67 13.29 15.19; Cl145 5.58 10.75 14.79; Cl146 0.71 11.25 14.97"}, "notes_on_the_results": {"doubts": ["Its saddle wasn't followed down to the reactants and the products."]}}], "not_searched": ["No further reaction was searched, since in the learned potential the precursor reacts freely with the face itself."], "note_on_the_rates": "The bound precursor hardly leaves at these temperatures, so its metal is taken up however slowly it then reacts.", "rates": {"celsius": [250, 400, 550], "gas_pressure_Pa": 10, "log10_collisions_with_a_site_per_second": [4.1, 4.1, 4.0], "the_whole_molecule": {"vibrations": "estimated", "entropy_of_adsorption_J_per_mol_K_at_400_C_and_1_bar": -207, "desorption": {"log10_prefactor_per_second_at_400_C": 18.7, "arrhenius_activation_energy_eV_at_400_C": {"r²SCAN+rVV10": 4.57, "rev-vdW-DF2": 3.67, "optB88-vdW": 3.91}, "log10_rate_constant_per_second": {"r²SCAN+rVV10": [-25.4, -15.5, -9.3], "rev-vdW-DF2": [-16.7, -8.8, -3.8], "optB88-vdW": [-19.0, -10.6, -5.2], "spread": [8.7, 6.7, 5.5]}}, "log10_share_of_sites_taken_if_it_did_not_react": {"r²SCAN+rVV10": [0.0, 0.0, 0.0], "rev-vdW-DF2": [0.0, 0.0, 0.0], "optB88-vdW": [0.0, 0.0, 0.0], "spread": [0.0, 0.0, 0.0]}}, "reactions": [{"equation": "MoCl₅ → MoCl₄* + Cl*", "vibrations": "from the clean face and estimated", "over_its_transition_state_from_the_bound_molecule": {"log10_rate_constant_per_second": {"r²SCAN+rVV10": ["at once", "at once", "at once"], "rev-vdW-DF2": ["at once", "at once", "at once"], "optB88-vdW": ["at once", "at once", "at once"]}}, "log10_reverse_rate_constant_per_second": {"r²SCAN+rVV10": [11.2, 11.4, 11.5], "rev-vdW-DF2": [11.0, 11.3, 11.5], "optB88-vdW": [11.1, 11.4, 11.5], "spread": [0.2, 0.1, 0.0]}, "log10_chance_that_a_colliding_molecule_reacts_before_it_leaves": {"r²SCAN+rVV10": [0.0, 0.0, 0.0], "rev-vdW-DF2": [0.0, 0.0, 0.0], "optB88-vdW": [0.0, 0.0, 0.0], "spread": [0.0, 0.0, 0.0]}, "log10_rate_per_site_per_second": {"r²SCAN+rVV10": [4.1, 4.1, 4.0], "rev-vdW-DF2": [4.1, 4.1, 4.0], "optB88-vdW": [4.1, 4.1, 4.0], "spread": [0.0, 0.0, 0.0]}}]}}, "run_times": ["annealing of the layer with the learned potential PET-MAD and D3(BJ), 2 runs (140 to 154 atoms): 356 to 363 s each on 16 vCPUs (AMD EPYC, Intel Xeon).", "search for the precursor's poses on the layer with the learned potential PET-MAD and D3(BJ), 2 runs (146 to 160 atoms): 680 to 735 s each on 16 vCPUs (AMD EPYC, Intel Xeon).", "search for the precursor's reaction in the layer with the learned potential PET-MAD and D3(BJ), 2 runs (146 to 160 atoms): 1,781 to 2,630 s each on 16 vCPUs (Intel Xeon).", "r²SCAN+rVV10 relaxation of a molecule in the DFT code, with the learned potential PET-MAD choosing the steps (6 atoms): 102 s on 8 vCPUs (AMD EPYC).", "r²SCAN+rVV10 single point of a molecule in the DFT code, with a search for lower electronic states (6 atoms): 49 s on 8 vCPUs (AMD EPYC).", "r²SCAN+rVV10 relaxation, with the learned potential PET-MAD choosing the steps, 6 runs (146 to 160 atoms): 359 to 1,460 s each on 32 vCPUs (AMD EPYC, Intel Xeon).", "anneals by molecular dynamics, and relaxations with a learned potential, and not DFT, 4 runs (146 to 160 atoms): 143 to 309 s each on one shared H100.", "r²SCAN+rVV10 single point, with a search for lower electronic states, 6 runs (146 to 160 atoms): 439 to 1,151 s each on 32 vCPUs (AMD EPYC, Intel Xeon).", "r²SCAN+rVV10 relaxation, with the learned potential PET-MAD choosing the steps, 3 runs (140 to 154 atoms): 56 to 641 s each on 16 vCPUs (AMD EPYC, Intel Xeon).", "r²SCAN+rVV10 single point, with a search for lower electronic states, 2 runs (140 to 154 atoms): 886 to 1,079 s each on 16 vCPUs (AMD EPYC, Intel Xeon).", "r²SCAN+rVV10 search for a saddle in the DFT code, with the learned potential PET-MAD choosing the steps, 2 runs (146 to 160 atoms): 1,321 to 3,634 s each on 32 vCPUs (AMD EPYC, Intel Xeon).", "rev-vdW-DF2 single point, with a search for lower electronic states, 5 runs (140 to 160 atoms): 458 to 594 s each on 16 vCPUs (AMD EPYC, Intel Xeon).", "optB88-vdW single point, with a search for lower electronic states, 5 runs (140 to 160 atoms): 464 to 577 s each on 16 vCPUs (AMD EPYC).", "rev-vdW-DF2 single point of a molecule in the DFT code, with a search for lower electronic states (6 atoms): 35 s on 8 vCPUs (AMD EPYC).", "optB88-vdW single point of a molecule in the DFT code, with a search for lower electronic states (6 atoms): 52 s on 8 vCPUs (AMD EPYC).", "rev-vdW-DF2 single point, with a search for lower electronic states, 3 runs (146 to 160 atoms): 227 to 581 s each on 32 vCPUs (AMD EPYC, Intel Xeon).", "optB88-vdW single point, with a search for lower electronic states, 3 runs (146 to 160 atoms): 297 to 1,073 s each on 32 vCPUs (Intel Xeon)."]}